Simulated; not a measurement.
{"formula": "Sn(OH)Cl3·3H2O", "space_group": "P2_1/c", "property": "orbital make-up of the electronic states", "method": {"name": "r²SCAN+rVV10, with Löwdin's projections of the states", "program": "our DFT code", "known_error": "In our tests on 61 crystals, our DFT code and VASP agreed within 0.05 eV on a centre and 1 point on a share nine times in ten, but another choice of orbitals often changes a share by 10 to 60% of itself, and typically moves a centre by 0.1 eV, or by 0.3 for an early metal's d and 0.7 for a metal's p."}, "notes": ["Our DFT code projects the states on free atoms' orbitals, made orthogonal by Löwdin's method, and our own script averages over energy, so counts and shares are approximate.", "A shell's centre is the mean energy of the middle 80% of its filled states, over all its element's atoms, and its marks are the means around their 10% and 90% points. Its count includes its share of the bonds, so a formally empty shell has one too.", "What a shell has below the lowest energy that is counted, as in the 2s bands of N, O and F, is left out, so its count can be short.", "Energies are from the valence-band top, and states are counted down to −12 eV, or −17 for Sn 5s. A shell may have gaps between its marks, so its centre is a mean and needn't be a level. Weight in a distant band can pull a mark far out, and the centre too.", "The shares of the highest filled and the lowest empty state are means over any states that are degenerate with them. Those within 0.3 eV can differ, since a flatter band nearby can outweigh that state.", "The rest of the states lies in shells that aren't named, such as most elements' outer s, or in no orbital, as between the atoms.", "These states are calculated without spin–orbit coupling, which would split Sn 5p.", "The remaining notes are on the crystal's structure and ground state.", "In a crystal of molecules, the gap in r²SCAN+rVV10 was typically 35 to 45% narrower than by G₀W₀ in our tests."], "structure": {"cell": {"a": 9.455, "b": 6.357, "c": 15.33, "beta": 126.52}, "sites": [["Sn", "4e", 0.1792, 0.039, 0.0038], ["O", "4e", 0.0493, 0.6816, 0.5323], ["O", "4e", 0.1923, 0.5158, 0.1821], ["O", "4e", 0.3104, 0.1554, 0.1655], ["O", "4e", 0.353, 0.63, 0.8078], ["H", "4e", 0.1041, 0.6984, 0.0836], ["H", "4e", 0.1047, 0.0228, 0.6933], ["H", "4e", 0.2747, 0.6086, 0.2434], ["H", "4e", 0.2677, 0.2082, 0.6747], ["H", "4e", 0.2744, 0.5903, 0.826], ["H", "4e", 0.3293, 0.0535, 0.221], ["H", "4e", 0.4705, 0.6294, 0.8766], ["Cl", "4e", 0.0362, 0.5979, 0.3223], ["Cl", "4e", 0.2564, 0.1293, 0.4675], ["Cl", "4e", 0.442, 0.6523, 0.5779]], "relaxed_in": "r²SCAN+rVV10", "starting_structure": "a measured one from the Crystallography Open Database"}, "values": {"filled_shells": {"Sn 5s": {"electrons_per_atom": 0.9, "centre_eV": -7.41, "lower_mark_eV": -14.0, "upper_mark_eV": -4.1}, "Sn 5p": {"electrons_per_atom": 1.0, "centre_eV": -3.47, "lower_mark_eV": -5.9, "upper_mark_eV": -1.7}, "O 2p": {"electrons_per_atom": 5.0, "centre_eV": -3.74, "lower_mark_eV": -7.3, "upper_mark_eV": -1.1}, "H 1s": {"electrons_per_atom": 0.4, "centre_eV": -6.67, "lower_mark_eV": -7.6, "upper_mark_eV": -3.7}, "Cl 3p": {"electrons_per_atom": 5.5, "centre_eV": -1.02, "lower_mark_eV": -3.1, "upper_mark_eV": -0.1}}, "shares_within_0.3_eV_of_the_valence_band_top_percent": {"Cl 3p": 94, "O 2p": 5, "the rest": 1}, "shares_within_0.3_eV_of_the_conduction_band_bottom_percent": {"Sn 5s": 44, "Cl 3p": 30, "H 1s": 7, "O 2p": 6, "Sn 5p": 1, "the rest": 13}, "shares_of_the_highest_filled_state_percent": {"Cl 3p": 95, "O 2p": 4, "the rest": 1}, "shares_of_the_lowest_empty_state_percent": {"Sn 5s": 43, "Cl 3p": 26, "H 1s": 11, "O 2p": 4, "the rest": 15}}, "ground_state": {"method": "r²SCAN+rVV10", "program": "our DFT code", "energy_above_hull_meV_per_atom": 4, "magnetic_order": "none"}, "run_times": {"this_property": ["Our DFT code, r²SCAN+rVV10 single point with density of states (60 atoms, 36 k-points, 270-point k-mesh for the density of states): 2.8 min on 16 vCPUs (Intel Xeon)."]}}